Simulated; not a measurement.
{"formula": "VRuSb", "space_group": "F-43m", "property": "point defect", "of": {"defect": "Sb vacancy"}, "method": {"name": "DD-RSH-CAM supercell at one k-point, with the atoms held where r²SCAN left them after a search in PBEsol, and corrected for its size", "program": "VASP 6.6.1, with our DFT code for the band gap and the permittivities, and pydefect 0.10.1 for the correction"}, "caution": "Some of these results are doubtful; see the notes after them.", "values": {"host_band_gap_eV": 1.0}, "structure": {"cell": {"a": 6.007}, "sites": [["V", "4a", 0, 0, 0], ["Ru", "4c", 0.25, 0.25, 0.25], ["Sb", "4b", 0.5, 0.5, 0.5]], "relaxed_in": "r²SCAN", "starting_structure": "a calculated one from the Materials Project"}, "ground_state": {"method": "r²SCAN", "program": "our DFT code", "energy_above_hull_meV_per_atom": 14, "magnetic_order": "none"}, "notes_on_the_results": {"notes": ["Charges from +3 to −1 were calculated, in a supercell of 48 atoms whose images lie 10.4 Å apart. There, at one mean-value k-point, away from Γ, VASP relaxed 13 defect structures with PBEsol, and then, with r²SCAN, the best at each charge that the defect held. A relaxation stops, often at its first step in the second functional, once it is predicted to gain under 4 meV more in the first or 8 meV in the second, and that gain is counted. One that runs out of steps may have up to 50 meV left. The size correction (after Kumagai and Oba) uses a static permittivity of 49.", "VASP then ran DD-RSH-CAM on three of the defect's structures and on the perfect cell, with the atoms held. Those are the states that were stable in r²SCAN or might become so, and the hybrid hasn't tested any other charge. The valence-band top is the perfect cell's highest level, moved by r²SCAN's step from its k-point to the true top, and the gap of 1.0 eV is DD-RSH-CAM's by our DFT code. These values leave out spin–orbit coupling, which narrows the ground state's gap by 0.03 eV. DD-RSH-CAM's share of exact exchange falls from 100% at short range to 4% at long range, which is the inverse of the crystal's electronic permittivity, and is half way between at 0.3 Å. Where a band edge is made of d levels whose shell isn't full, DD-RSH-CAM's gap can be far too wide: by 1 to 3 eV in the monoxides from MnO to NiO (Liu et al., 2020, J. Phys.: Condens. Matter 32, 015502). In our tests it is 0.7 eV too wide in TiO₂, whose shell is empty, and in LiCoO₂, whose cobalt has no moment, it is 6.5 eV where HSE06 gives 4.2.", "The study in r²SCAN has these doubts. A separate search, for the crystal's doping limits, found this defect lower, with a formation energy at the valence-band top of 6.20 eV at a charge of −2 and 6.81 eV at −3. So which charges are stable isn't settled, nor is any level or energy that this undercuts. The hybrid ran only on its structures, so a level beside a charge of +1, 0, −2 and −3 isn't settled here either.", "A charge of −1 isn't counted, since its last carriers are probably the band's own, which only so small a cell holds near the defect.", "As the Fermi level rises through the gap, the defect's charge seems to go from +3 to +1, then −1. (+3/+1) isn't settled: at a charge of +2, not every starting structure settled in the search for a distortion that traps its electron. Whatever that state's energy, the charges +3 and +1 cross 0.01 eV above the valence-band top and 0.99 eV below the conduction-band bottom. The charge of +1 may not be stable at all, since the state at a charge of +2 may lie lower. (+1/−1) isn't settled: at a charge of 0, its electron might trap itself in so polar a crystal, and no distortion that would trap it was calculated. Whatever that state's energy, the charges +1 and −1 cross 0.54 eV above the valence-band top and 0.46 eV below the conduction-band bottom, so the donor level is at least that deep. The charge of −1 may not be stable at all, since the state at a charge of 0 may lie lower.", "Counting from the valence-band top, the study from r²SCAN's energies, in HSE06's gap of 1.2 eV, has (+3/+1) unsettled at 0.22 eV; (+1/0) not settled.", "At a charge of +1, its 4 nearest Ru (at first 2.60 Å away) move about 0.35 Å inwards, and its 6 nearest V (at first 3.00 Å away) move by under 0.05 Å on average. At a charge of −1, its 4 nearest Ru (at first 2.60 Å away) move about 0.25 Å inwards, and its 6 nearest V (at first 3.00 Å away) move by under 0.05 Å on average. At a charge of +3, its 4 nearest Ru (at first 2.60 Å away) move by 0.2 to 0.8 Å inwards, and its 6 nearest V (at first 3.00 Å away) move by under 0.05 Å on average.", "At a charge of −1, DD-RSH-CAM leaves a force of 1.0 eV/Å, net of any in the perfect cell, on an atom, so that state might gain up to some tenths of an eV by relaxing.", "Not every starting structure settled in the search for a distortion that traps an electron at a charge of +3, so a lower state at a charge of +2 may have been missed.", "The remaining notes are on the crystal's structure and ground state.", "In r²SCAN, a gap as narrow as this crystal's is often half the real one, or less."], "on_the_method": {"known_error": "This sort of defect wasn't checked systematically, but donors' levels deeper than 0.1 eV were 0.4 eV from measured ones on average, and anion vacancies' 0.2 eV."}}, "run_times": {"this_property": ["Our DFT code, r²SCAN DFPT permittivity and Born charges with their ground state (3 atoms, 432 k-points, further k-points of its own for the field's response): 13 s on 4 vCPUs (AMD EPYC).", "Our DFT code, RPA@r²SCAN dielectric matrix at one q-point with its ground state (3 atoms, 2×2×2 k-mesh, 486 empty bands, 150 eV screening cutoff): 4 s on 4 vCPUs (Intel Xeon).", "Our DFT code, DD-RSH-CAM single point (3 atoms, 7×7×7 k-mesh): 8 s on 16 vCPUs (AMD EPYC).", "Our DFT code, DD-RSH-CAM's screened stand-in single point with band energies (3 atoms, 7×7×7 k-mesh, bands at 7 k-points): 27 s on 16 vCPUs (AMD EPYC).", "Our DFT code, r²SCAN single point (3 atoms, 6×6×6 k-mesh): 3 s on 4 vCPUs (AMD EPYC).", "Our DFT code, HSE06 single point with band energies (3 atoms, 7×7×7 k-mesh, bands at 7 k-points): 32 s on 16 vCPUs (AMD EPYC).", "Our DFT code, r²SCAN single point with band energies (3 atoms, 7×7×7 k-mesh, bands at 4 k-points): 3 s on 4 vCPUs (AMD EPYC).", "Our DFT code, r²SCAN DFPT Γ-point phonons, permittivity and Born charges with their ground state (3 atoms, 432 k-points, further k-points of its own for the field's response): 19 s on 4 vCPUs (AMD EPYC).", "pydefect, finite-size charge corrections, 17 runs: 1 to 2 s each on 4 vCPUs, summing to 21 s.", "Its runs, timed or not, include those on the perfect crystal, and the semilocal search for the defect's structures."]}}